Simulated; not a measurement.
{"formula": "EuOCl", "space_group": "P4/nmm", "property": "electric field gradients and quadrupole couplings", "method": {"name": "r²SCAN", "program": "dft", "known_error": "In our tests on 74 crystals, none a known magnet or with a U, 83 quadrupole couplings lay typically 10% from the measured ones, but small ones can be far off, and in four salts with nearly degenerate d orbitals Fe's Mössbauer splittings were mostly 1.6 to 3 times too large."}, "notes": ["The gradients are for atoms at rest. Vzz is the tensor's principal value of largest size. A coupling is the size of eQVzz/h, for the isotope's tabulated quadrupole moment Q (Stone, IAEA, INDC(NDS)-0833, 2021).", "Spin–orbit coupling is left out, which can move the gradients at and beside Eu. In our tests it moved some heavy elements' by next to nothing, and Bi's in Bi₂Se₃ by over half.", "The gradients are those of the magnetic state, whose order, uneven filling of the orbitals or slight distortion can give a site a gradient or an asymmetry that the structure's symmetry forbids. Where it makes a site's atoms differ, the largest is given. An NQR line leaves out the hyperfine field of that order, which would split it.", "The remaining notes are on the crystal's structure and ground state.", "r²SCAN can make the volume of a compound of divalent Eu 5% too small. It also binds trivalent Eu too weakly, by about 0.6 eV for each Eu atom beyond its usual error, in our test against measurement.", "r²SCAN can choose the wrong magnetic order in a metal."], "caution": "Some of these results are doubtful; see the notes after them.", "structure": {"origin_choice": 2, "cell": {"a": 3.929, "c": 6.919}, "sites": [["Eu", "2c", 0.25, 0.25, 0.1734], ["O", "2a", 0.75, 0.25, 0], ["Cl", "2c", 0.25, 0.25, 0.6329]], "relaxed_in": "r²SCAN", "starting_structure": "a measured one from the Crystallography Open Database"}, "values": {"sites": {"Eu": {"Vzz_1e21_V_per_m2": null}, "O": {"Vzz_1e21_V_per_m2": -2.06, "asymmetry": 0.0, "isotope": "17O", "quadrupole_coupling_size_MHz": 1.28, "highest_NQR_line_MHz": 0.383}, "Cl": {"Vzz_1e21_V_per_m2": -1.37, "asymmetry": 0.0, "Vzz_axis": "along c (towards a neighbouring Eu)", "isotope": "35Cl", "quadrupole_coupling_size_MHz": 2.72, "highest_NQR_line_MHz": 1.36}}}, "ground_state": {"method": "r²SCAN", "program": "dft", "energy_above_hull_meV_per_atom": 0, "magnetic_order": "ferromagnetic", "kind_of_order_is_decided_in_this_method": false}, "notes_on_the_results": {"notes": ["In 10²¹ V/m², Vzz comes out as +8.3 (asymmetry 0.00) at Eu. That isn't given as a value, since the f shell isn't half full, and this calculation can't be relied on for which of its orbitals are filled.", "By Löwdin's projections, Cl's p orbital along the axis of Vzz holds 1.82 electrons, and the two across it 1.81 each on average. These counts move charge from anions to cations, so they compare only between sites with like neighbours, and to about 0.03 electron. In our tests an imbalance of under 0.2 electron followed the gradient poorly.", "At O, a coarser mesh of k-points may change the gradient by up to a quarter, or by 0.04 × 10²¹ V/m² where it is small.", "The remaining notes are on the crystal's structure and ground state.", "Its Eu has a moment of about 6 μB, which marks it as trivalent, or nearly so. The real trivalent ion has no moment in its ground state, since its orbital moment, which is left out here, cancels its spin. r²SCAN also puts its one empty majority-spin 4f level at or just above the Fermi level, which closes any real gap or makes it far too narrow.", "The magnetic order is undecided, since the lowest states are too close to rank with confidence.", "r²SCAN puts europium's filled 4f states too high, which often closes a gap, and then makes its magnetic order unreliable. In that functional the crystal's electrons nearly fill whole bands, so the real one may well be a semiconductor."]}, "run_times": {"this_property": ["r²SCAN single point with electric field gradients, 2 runs (6 atoms, spin-polarised): 22 s (1,728 k-points) and 37 s (3,600 k-points) on 16 vCPUs (AMD EPYC).", "r²SCAN single point (6 atoms, 800 k-points, spin-polarised): 43 s on 4 vCPUs (AMD EPYC).", "Together these used 19 vCPU-minutes."]}}